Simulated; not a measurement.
{"formula": "C4H16Cl4N2O2Pd", "space_group": "P2_1/c", "property": "band gap", "method": {"name": "HSE06, without phonons or spin–orbit coupling, but for the values that name the coupling", "program": "dft", "known_error": ""}, "notes": ["Whether the gap is direct is left open, since the calculated cell is nearly 2 copies of a smaller one, whose bands it folds together.", "If this gap lies between the filled and the empty d levels of Pd, excitations within that shell can absorb light far below it.", "The remaining notes are on the crystal's structure and ground state.", "Another structure of this formula may hold other molecules, as an isomer does, and then isn't a form of the same compound."], "structure": {"cell": {"a": 8.564, "b": 6.859, "c": 10.84, "beta": 111.76}, "sites": [["N", "4e", 0.3268, 0.0173, 0.4162], ["H", "4e", 0.1527, 0.5938, 0.1445], ["H", "4e", 0.1921, 0.1268, 0.6503], ["H", "4e", 0.2337, 0.0212, 0.3233], ["H", "4e", 0.2702, 0.0269, 0.4866], ["H", "4e", 0.3235, 0.711, 0.4239], ["H", "4e", 0.3763, 0.1825, 0.919], ["H", "4e", 0.4627, 0.6877, 0.8534], ["H", "4e", 0.4963, 0.1676, 0.3529], ["Pd", "2a", 0, 0, 0], ["C", "4e", 0.4149, 0.674, 0.9332], ["C", "4e", 0.4463, 0.182, 0.4313], ["O", "4e", 0.2295, 0.4986, 0.1312], ["Cl", "4e", 0.0128, 0.1759, 0.8209], ["Cl", "4e", 0.2856, 0.0309, 0.1119]], "relaxed_in": "r²SCAN+rVV10", "starting_structure": "a measured one from the Crystallography Open Database"}, "values": {"band_gap_eV": 3.57, "gap_type": null, "least_direct_gap_eV": null, "band_gap_with_spin_orbit_eV": 3.52}, "ground_state": {"method": "r²SCAN+rVV10", "program": "dft", "energy_above_hull_meV_per_atom": 90, "band_gap_eV": 2.19, "magnetic_order": "none"}, "notes_on_the_results": {"notes": ["The gap with spin–orbit coupling is HSE06's, less the 0.05 eV that the coupling takes from the gap in r²SCAN on this structure.", "The remaining notes are on the crystal's structure and ground state.", "Another structure of this formula, a measured one (COD 2228494) in space group P2_1/c too but with its atoms arranged differently, lies 13 meV per atom above the crystal."]}, "run_times": {"this_property": ["HSE06 single point with band energies (58 atoms, 18 k-points, bands at 7 k-points): 34 s on 32 vCPUs (Intel Xeon).", "r²SCAN single point, 2 runs (58 atoms): 9 s (72 k-points) and 12 s (18 k-points) on 16 vCPUs.", "r²SCAN single point with band energies, 2 runs (58 atoms, 18 k-points): 18 s (bands at 35 k-points) and 30 s (bands at 56 k-points) on 16 vCPUs (Intel Xeon).", "r²SCAN+SOC single point with band energies (58 atoms, 18 k-points, with a search for the band edges over many further k-points): 18 s on 16 vCPUs (AMD EPYC).", "Together these used 41 vCPU-minutes.", "Of these, the runs added for a study of the band edges with spin–orbit coupling (methods run: r²SCAN, r²SCAN+SOC) used 23 vCPU-minutes.", "A calculation may also rest on runs that weren't added for it."]}}